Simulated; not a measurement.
{"formula": "Cs5SbO4F2", "space_group": "Amm2", "property": "effective masses", "method": {"name": "r²SCAN+rVV10 without spin–orbit coupling or phonons, as the bare bands' conductivity masses, averaged over each edge's carriers at 300 K", "program": "The DFT code and BoltzTraP2 26.3.1", "known_error": "We have no test on bands as narrow as its holes', whose masses depend strongly on the functional, and whose real carriers often hop as small polarons, while in our tests the electrons' masses of 12 semiconductors were 8% off HSE06's."}, "notes": ["A carrier's mass is the harmonic mean over directions.", "The distance to the next band is the least at one k-point, among the states within 0.1 eV of the edge.", "Values are capped at 50 mₑ. A heavier mass is only rough, and the interpolation's noise can make it far too light.", "The remaining notes are on the crystal's structure and ground state.", "The gap in r²SCAN+rVV10 is typically 20 to 30% too narrow, by our tests."], "structure": {"cell": {"a": 8.409, "b": 10.667, "c": 6.919}, "sites": [["Cs", "2a", 0, 0, 0], ["Cs", "8f", 0.2625, 0.1796, 0.4953], ["Sb", "2b", 0.5, 0, -0.0006], ["O", "4c", 0.3178, 0, 0.1589], ["O", "4e", 0.5, 0.1426, 0.8371], ["F", "4d", 0, 0.2262, 0.7547]], "relaxed_in": "r²SCAN+rVV10", "starting_structure": "a calculated one from the Alexandria database"}, "values": {"electron_mass_mₑ": 0.52, "electron_masses_by_direction_mₑ": {"along b": 0.5, "along a": 0.53, "along c": 0.55}, "electron_density_of_states_mass_mₑ": 0.51, "effective_density_of_conduction_states_at_300_K_per_cm3": 9.2e+18, "conduction_bottom_at": "Γ", "distance_to_the_next_conduction_band_eV": 1.44, "hole_mass_mₑ": 3.4, "hole_masses_by_direction_mₑ": {"along a": 1.2, "along b": 42, "along c": "over 50"}, "hole_density_of_states_mass_mₑ": 8.0, "effective_density_of_valence_states_at_300_K_per_cm3": 5.7e+20, "valence_top_at": "Γ", "distance_to_the_next_valence_band_eV": 0.03}, "ground_state": {"method": "r²SCAN+rVV10", "program": "dft", "energy_above_hull_meV_per_atom": 30, "magnetic_order": "none"}, "notes_on_the_results": {"notes": ["Holes, whose edge lies at Γ: 1.19 mₑ along a, 41.9 along b and 67 along c, with a harmonic mean of 3.42. Their density-of-states mass, with all bands and valleys, is 7.98 mₑ. At the edge's own wavevector, the next band lies 0.10 eV lower. Among the states within 0.1 eV of the edge, that vertical distance falls to about 0.03 eV."]}, "run_times": {"this_property": ["r²SCAN+rVV10 single point with band energies, 5 runs (12 atoms, 45 k-points): from 13 s (bands at 40 k-points) to 37 s (bands at 234 k-points) on 16 vCPUs (Intel Xeon), summing to 2.3 min.", "BoltzTraP2, band interpolation and Boltzmann transport (12 atoms, 6 bands, 492 irreducible k-points): 4 s on 4 vCPUs (AMD EPYC).", "Together these used 38 vCPU-minutes."]}}